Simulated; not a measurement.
{"formula": "C16H16O5S", "space_group": "P-1", "property": "point defect", "of": {"defect": "N on O's site", "site": ["O", "2i", 0.3827, 0.7495, 0.5522]}, "method": {"name": "r²SCAN+rVV10 supercell at one k-point, searched from several starting structures in PBEsol, corrected for its size, and set against HSE06's band edges", "program": "VASP 6.6.1, with our DFT code for the band edges and the permittivity, our DFT code for the search for higher spins, and pydefect 0.10.1 for the correction", "known_error": "Twenty-four acceptors' levels were 0.26 eV from measured ones on average, and mostly too deep; formation energies were 0.5 eV off for Schottky and Frenkel pairs, nearly all in halides, and a like calculation of neutral oxygen vacancies was 0.8 eV off."}, "notes": ["Charges from +1 to −1 were calculated, in a supercell of 76 atoms whose images lie 8.4 Å apart. There, at one mean-value k-point, away from Γ, VASP relaxed eleven defect structures with PBEsol, and then, with r²SCAN+rVV10, the best at each charge that the defect held. A relaxation stops, often at its first step in the second functional, once it is predicted to gain under 4 meV more in the first or 8 meV in the second, and that gain is counted. One that runs out of steps may have up to 50 meV left. The size correction (after Kumagai and Oba) uses a static permittivity of 3.1 to 3.7 by axis. Of three sites it is on the one that is lowest at a charge of −1, by 1.18 and 1.39 eV in PBEsol. Its other charges were started only there, and on another site its levels may differ. Of the five sites that O has, only three were calculated.", "The remaining notes are on the crystal's structure and ground state.", "In a crystal of molecules, the gap in r²SCAN+rVV10 was typically 35 to 45% narrower than by G₀W₀ in our tests."], "caution": "Some of these results are doubtful; see the notes after them.", "values": {"host_band_gap_eV": 3.81, "stable_charges": null, "transition_levels": [{"charges": "0/-1", "above_valence_band_eV": 2.82, "below_conduction_band_eV": 0.99}], "formation_energy_with_fermi_level_at_valence_band_top_eV": {"0": 1.32, "-1": 4.13}, "formation_energy_with_fermi_level_in_mid_gap_eV": 1.32, "growth_for_these_energies": {"chemical_potentials_from_elements_at_0_K_eV": {"N": -1.03, "O": -2.56}, "in_equilibrium_with": ["the phases into which the crystal would decompose, in its place", "elemental C", "N₂ gas at 1000 K and 1 bar", "solid CH₄ from the Materials Project", "solid H₂O from the Materials Project"]}, "unpaired_electrons": {"0": 1, "-1": 0}, "capture_of_a_carrier": {"charge_before": -1, "captures": "hole", "zero_phonon_line_eV": 2.82, "relaxation_energy_eV": 0.32, "mean_phonon_energy_meV": 114, "huang_rhys_factor": null, "classical_barrier_to_nonradiative_capture_eV": null, "emission_peak_if_radiative_eV": 2.49, "emission_width_at_300_K_eV": 0.46}}, "structure": {"cell": {"a": 8.413, "b": 9.443, "c": 9.797, "alpha": 75.25, "beta": 84.42, "gamma": 70.13}, "sites": [["C", "2i", 0.0126, 0.0578, 0.2875], ["C", "2i", 0.0385, 0.0155, 0.797], ["C", "2i", 0.0293, 0.5796, 0.1916], ["C", "2i", 0.046, 0.7752, 0.5426], ["C", "2i", 0.1036, 0.8525, 0.6301], ["C", "2i", 0.1597, 0.503, 0.0946], ["C", "2i", 0.2089, 1.0005, 0.7985], ["C", "2i", 0.2156, 0.3415, 0.1167], ["C", "2i", 0.2288, 0.5889, 0.9824], ["C", "2i", 0.2756, 0.8398, 0.6318], ["C", "2i", 0.3275, 0.9141, 0.7166], ["C", "2i", 0.3356, 0.2666, 0.0288], ["C", "2i", 0.3502, 0.5158, 0.8937], ["C", "2i", 0.364, 0.3372, 0.5735], ["C", "2i", 0.4017, 0.3555, 0.917], ["C", "2i", 0.4426, 0.2631, 0.4539], ["H", "2i", -0.0347, 0.701, 0.1424], ["H", "2i", 0.0538, 0.9164, 0.1398], ["H", "2i", 0.0648, 0.4791, 0.7786], ["H", "2i", 0.0878, 0.5752, 0.2883], ["H", "2i", 0.1451, 0.0449, 0.2928], ["H", "2i", 0.1412, 0.7183, 0.4706], ["H", "2i", 0.1639, 0.2746, 0.2051], ["H", "2i", 0.1883, 0.7142, 0.9641], ["H", "2i", 0.2519, 0.0557, 0.865], ["H", "2i", 0.2286, 0.3563, 0.5776], ["H", "2i", 0.3772, 0.1414, 0.0466], ["H", "2i", 0.4068, 0.5815, 0.8085], ["H", "2i", 0.3802, 0.3348, 0.3548], ["H", "2i", 0.3899, 0.4449, 0.5645], ["H", "2i", 0.4283, 0.1488, 0.474], ["H", "2i", 0.459, 0.9038, 0.721], ["O", "2i", 0.0983, 0.2287, 0.453], ["O", "2i", 0.3536, 0.888, 0.1215], ["O", "2i", 0.3711, 0.632, 0.2823], ["O", "2i", 0.3827, 0.7495, 0.5522], ["O", "2i", 0.4342, 0.2263, 0.7038], ["S", "2i", 0.4522, 0.7371, 0.1983]], "relaxed_in": "r²SCAN+rVV10", "starting_structure": "a measured one from the Crystallography Open Database"}, "ground_state": {"method": "r²SCAN+rVV10", "program": "our DFT code", "energy_above_hull_meV_per_atom": 226, "magnetic_order": "none"}, "notes_on_the_results": {"notes": ["Aligned by the mean electrostatic potential, HSE06's valence-band top lies 0.40 eV below r²SCAN+rVV10's, and its conduction-band bottom 0.44 eV above r²SCAN+rVV10's, whose gap is 2.96 eV with the supercell's settings. Unless it is said below, a deep level stays put while those edges move, so its depth changes by that edge's shift.", "It isn't known whether the defect can turn positive.", "At a charge of −1, it has 2 C at 1.32 to 1.44 Å, where O had 2 C at 1.35 to 1.43 Å. At a charge of 0, with one unpaired electron and 33% of the atoms' spin on one N, it has 2 C at 1.34 to 1.44 Å, where O had 2 C at 1.35 to 1.43 Å.", "By these energies the crystal can't form from H₂ and O₂ at 1000 K and 1 bar (−0.71 eV for H and −1.10 eV for O), so, of the growths that its competing phases allow, the one that needs the least of those gases is taken, whether or not it is the best. These energies put the crystal 226 meV per atom above its competing phases of other formulas, so it is taken as level with them, which narrows the chemical potentials' range or fixes them.", "Where a closed shell's last filled and first empty orbitals lay close in energy and were at least partly localised, our DFT code relaxed it in r²SCAN+rVV10 both without spin and as a triplet. For the charge of +1, where they lay 0.18 eV apart, the triplet puts a hole into the valence band, and so isn't counted as a state of the defect; its total energy is 0.16 eV higher than the closed shell's. No state with opposed spins and no net moment was sought.", "At a charge of −1 the defect can capture a hole from the valence-band top, which frees 2.82 eV. The atoms then move, by 2.1 amu^½ Å in mass-weighted distance, and give 0.32 eV to phonons, so the emission peaks at 2.49 eV. Of that relaxation, 0.14 eV is the correction for the cell's size, mostly for the ions' polarisation beyond it. The motion and its forces are only those within the cell. By the forces that set off that motion, the phonons' mean energy is 114 meV. That makes the band 0.45 eV wide at half its height in the cold, and 0.46 eV at 300 K. The classical barrier to capture and the Huang–Rhys factor are too sensitive to the small forces that were left on the initial structure to be given. Any error in HSE06's gap passes into these energies. Stiff modes rule the phonons' mean energy, and far softer ones the atoms' motion, so a Huang–Rhys factor made from that energy couldn't be trusted. The hole is taken from its band's edge, though by this method it first traps itself in this crystal, by perhaps 0.25 eV, which would lower the zero-phonon line by as much. In our tests in GaN, this method's emission peaks were 0.15 to 0.9 eV too low.", "This method gives each carrier all of its band edge's move from r²SCAN to HSE06, or none of it, though a carrier may really take a part. Carriers that several atoms near the defect share are given none, which may leave the calculated state too low at a charge of +1. So the energy at a charge of +1 turns on that, and isn't settled.", "No growth is in equilibrium with so unstable a crystal. Its own atoms' chemical potentials are on average 0.23 eV higher than those that are used, and one element's may be many times that, which would shift the formation energies, but not the levels.", "Only the nearest neighbours are listed, so longer bonds may be left out. HSE06 often makes so wide a gap too narrow, by a few tenths of an eV or, in the widest, by over 2 eV, so levels may lie further from one edge or both than is given, and one just inside the true gap may be missed. The edges' error also passes into the formation energies of charged states, and of those with a shallow or localised carrier.", "With two or more holes, this defect may have a lower structure than the search found, since the atoms around it can then bond or move in more ways than were tried. So the values that this is likeliest to change aren't given, and the others are for the structures that were found."]}, "run_times": {"this_property": ["Our DFT code, r²SCAN single point, 2 runs (76 atoms): 13 s (18 k-points) and 48 s (64 k-points) on 16 vCPUs (Intel Xeon).", "Our DFT code, r²SCAN single point with band energies, 3 runs (76 atoms): from 34 s (18 k-points, bands at 52 k-points) to 53 s (18 k-points, bands at 68 k-points) on 16 vCPUs (Intel Xeon), summing to 2.0 min.", "Our DFT code, HSE06 single point with band energies (76 atoms, 12 k-points, bands at 2 k-points): 2.9 min on 32 vCPUs (Intel Xeon).", "Our DFT code, r²SCAN DFPT Γ-point phonons, permittivity and Born charges with their ground state (76 atoms, 24 k-points, further k-points of its own for the field's response): 7.8 min on 16 vCPUs (Intel Xeon).", "pydefect, finite-size charge corrections, 12 runs: 2 to 3 s each on 4 vCPUs (AMD EPYC), summing to 30 s.", "Our DFT code, r²SCAN+rVV10 relaxation of a supercell's atoms, to compare its spins, 2 runs (76 atoms, 1 k-point): 74 s (4 steps) and 3.2 min (spin-polarised, 7 steps) on 4 vCPUs (Intel Xeon).", "Its runs, timed or not, include those on the perfect crystal, and any on an element, but not those behind its hull of competing phases."]}}